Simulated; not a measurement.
{"property": "core-level binding energies and their shifts (XPS)", "surface": "bare W(110)", "species": "butanal (butanal), adsorbed whole. Its O is bonded to 2 W of the surface; 1 of its C is bonded to 2 W of the surface; 2 of its H are each bonded to 1 W of the surface; 1 of its C is bonded to 1 W of the surface.", "structure_from": "r²SCAN+rVV10 in our DFT code relaxed it, after a search with a learned potential. It's the lowest structure found in which the adsorbate stays whole, and its reactions, which may lead lower, weren't searched for. In that functional it lies at -2.76 eV from the clean slab and the free adsorbate.", "series": ["Core levels after adsorption of aldehydes and ketones on bare W(110), changing the groups on the carbonyl", "Core levels after adsorption of butanal on the close-packed faces of bare metals, changing the metal", "Core levels after adsorption of butanal on the metals, nitrides and oxides that meet in selective deposition, changing the surface"], "slab": "The slab was cut from the bulk crystal, with 4 atomic layers. The lowest 2 are held at the bulk's places. Here its cell has 64 W, 4 C, O and 8 H in all, on 1.13 nm², which makes 0.88 of the added species per nm².", "definition": "A binding energy is the energy that takes one electron out of that atom's core shell, with the other electrons relaxed and the nuclei held, as in the main line of an X-ray photoelectron spectrum (XPS). It counts from the Fermi level. For a shift from a gas, the clean face's work function is added. A shift is this line less the other, so that a positive one is a higher binding energy. Its initial-state part is the change in the depth of the shell's Kohn–Sham level without a hole, and its final-state part is the rest, which is negative where the hole is better screened. Satellites, multiplets and vibrations are left out.", "method": "Plane-wave PAW DFT in VASP 6.6.1, in r²SCAN, RPBE and PBEsol, all on that one structure, with a cutoff of 450 eV, real-space projectors, Gaussian smearing of 0.15 eV, a Γ-centred 3×3 mesh, and the Coulomb kernel cut off across the vacuum. The PAW files are W_sv_GW, C, O and H. Each energy is the difference of two self-consistent total energies, with and without the hole (ΔSCF). The hole is spherical and has no spin, and the rest of the core is frozen. The runs have no spin. The electron goes to the Fermi level. Our own classical correction, for a charge and its mirror image with the calculated dipole, takes out the repulsion of the hole's periodic images. Charges are Bader's, from critic2, and count the hole's own. They're only a rough guide to a shift, since a hole makes its atom's basin swell, and the border between two atoms of one element moves easily. So a species' gain of Bader electrons overstates what the hole draws from the slab, most of all where its atom is bonded to the surface. A bond here is a distance within about 0.4 Å of the sum of two covalent radii.", "scale": "The calculation gives only differences, so each functional is made to match one measured line of each element, which no shift depends on: O 1s at 539.9 eV in H2O gas (as given by Ozaki et al., 2016); C 1s at 290.84 eV in CH4 gas (as given by Wang and Chong, 2025); W 4f7/2 at 31.4 eV from the Fermi level in tungsten (as given by the X-Ray Data Booklet).", "known_errors": "Our lab check was on faces of metals, clean and with atoms or small molecules. r²SCAN missed 19 measured shifts of the substrate's own top atoms by 0.07 eV on average, or 20% of their mean size (RPBE by 0.06 eV and PBEsol by 0.06 eV), and by 0.1 at most, and had the right sign in 15 of the 15 of 0.2 eV or more. It missed 34 binding energies by 0.20 eV on average, or 0.05% (RPBE by 0.26 eV and PBEsol by 0.27 eV), and by 0.7 at most. In a change of those from one species or surface to another it missed by 0.29 eV, or 23% of the changes' mean size. That met our own marks. It had no case like this one, with such a species on this sort of substrate, so these values' errors may be larger. On the molecules by which we chose the PAW files, r²SCAN's shifts differed on average from those of all-electron PySCF, whose whole core relaxes, by 0.03 eV for O (2%; 8 molecules; 0.05 eV in the final-state part alone), 0.05 eV for C (1%; 10 molecules; 0.03 eV in the final-state part alone) and 0.07 eV for W (1%; 4 molecules; 0.03 eV in the final-state part alone). In tests on Al, Cu or Ru, a line moved by 0.02 eV on average and 0.07 at most with the holes twice as far apart, at the same coverage (6 holes, in PBEsol); by 0.01 eV on average and 0.02 at most with a finer k-mesh (6 holes, in PBEsol); by 0.04 eV on average and 0.14 at most with a cutoff of 600 eV and exact projectors (6 holes, in r²SCAN). At the top of a tall species the holes' distance moved one by 0.11 eV. No thicker slab of a metal was tested. No shift of a surface species from a free molecule was checked against measurements, and such a one also has the error of the face's vacuum level. The lines are for this coverage, and include the field of the species in the other cells. In three PBEsol tests outside metals, a quarter of the coverage moved a line by 0.14 to 0.37 eV, or 14 to 27% of the species' change to the vacuum level. A line also depends on its structure: bonds 0.02 Å shorter moved one molecule's Hf 4f by 0.22 eV.", "substrate": {"about": "Its own lines are of a hole in a supercell of 64 atoms of the bulk crystal, at the slab's calculated lattice. The scales' crystals have lattices of their own, so even a pure metal's line can differ a little from the one that sets its scale.", "binding_energy_eV": {"W 4f7/2": {"r²SCAN": 31.39, "RPBE": 31.39, "PBEsol": 31.39}}, "clean_face's_work_function_eV": {"r²SCAN": 4.92, "RPBE": 4.68, "PBEsol": 4.92}, "work_function_with_the_species_in_r²SCAN_eV": 4.2}, "lines": [{"line": "O 1s", "atom": "O1", "which_is": "O in butanal, bonded to C, and to 2 W of the surface", "atoms_like_it_with_itself": 1, "bond_lengths_ang": {"C": [1.44], "surface W": [2.07, 2.26]}, "height_over_the_clean_face's_outermost_heavy_atom_ang": 1.6, "binding_energy_eV": {"r²SCAN": 531.44, "RPBE": 531.5, "PBEsol": 531.67}, "shifts": [{"from": "free butanal's O bonded to C", "eV": {"r²SCAN": -1.84, "RPBE": -1.97, "PBEsol": -1.7}, "initial-state_part_in_r²SCAN_eV": 2.11, "final-state_part_in_r²SCAN_eV": -3.95}], "in_r²SCAN": {"bader_charge_without_and_with_the_hole_e": [-1.13, -0.74], "species'_gain_of_bader_electrons_with_the_hole": 0.63, "correction_for_the_hole's_images_already_included_eV": 0.0}}, {"line": "C 1s", "atom": "C2", "which_is": "C in butanal, bonded to H, O and C, and to 2 W of the surface", "atoms_like_it_with_itself": 1, "bond_lengths_ang": {"H": [1.15], "O": [1.44], "C": [1.51], "surface W": [2.24, 2.36]}, "height_over_the_clean_face's_outermost_heavy_atom_ang": 1.7, "binding_energy_eV": {"r²SCAN": 285.74, "RPBE": 285.77, "PBEsol": 285.88}, "shifts": [{"from": "free butanal's C bonded to H, O and C", "eV": {"r²SCAN": -3.0, "RPBE": -2.99, "PBEsol": -2.79}, "initial-state_part_in_r²SCAN_eV": 0.99, "final-state_part_in_r²SCAN_eV": -3.99}], "in_r²SCAN": {"bader_charge_without_and_with_the_hole_e": [-0.02, -0.75], "species'_gain_of_bader_electrons_with_the_hole": 0.71, "correction_for_the_hole's_images_already_included_eV": 0.0}}, {"line": "C 1s", "atom": "C3", "which_is": "C in butanal, bonded to 2 H and 2 C, and to W of the surface", "atoms_like_it_with_itself": 1, "bond_lengths_ang": {"H": [1.09, 1.16], "C": [1.51, 1.53], "surface W": [2.6]}, "height_over_the_clean_face's_outermost_heavy_atom_ang": 2.6, "binding_energy_eV": {"r²SCAN": 285.14, "RPBE": 285.17, "PBEsol": 285.18}, "shifts": [{"from": "free butanal's C bonded to 2 H and 2 C (the one at 291.14 eV in r²SCAN, 1.50 and 1.52 Å from its heavy neighbours)", "eV": {"r²SCAN": -1.08, "RPBE": -1.23, "PBEsol": -1.09}, "initial-state_part_in_r²SCAN_eV": 1.75, "final-state_part_in_r²SCAN_eV": -2.83}], "in_r²SCAN": {"bader_charge_without_and_with_the_hole_e": [0.0, -1.08], "species'_gain_of_bader_electrons_with_the_hole": 0.54, "correction_for_the_hole's_images_already_included_eV": -0.03}}, {"line": "C 1s", "atom": "C4", "which_is": "C in butanal, bonded to 2 H and 2 C", "atoms_like_it_with_itself": 1, "bond_lengths_ang": {"H": [1.09, 1.1], "C": [1.52, 1.53]}, "height_over_the_clean_face's_outermost_heavy_atom_ang": 3.6, "binding_energy_eV": {"r²SCAN": 285.01, "RPBE": 285.06, "PBEsol": 285.02}, "shifts": [{"from": "free butanal's C bonded to 2 H and 2 C (the one at 290.87 eV in r²SCAN, 1.52 and 1.52 Å from its heavy neighbours)", "eV": {"r²SCAN": -0.95, "RPBE": -1.08, "PBEsol": -1.0}, "initial-state_part_in_r²SCAN_eV": 1.15, "final-state_part_in_r²SCAN_eV": -2.1}], "in_r²SCAN": {"bader_charge_without_and_with_the_hole_e": [0.1, -1.06], "species'_gain_of_bader_electrons_with_the_hole": 0.45, "correction_for_the_hole's_images_already_included_eV": -0.12}}, {"line": "C 1s", "atom": "C5", "which_is": "C in butanal, bonded to 3 H and C", "atoms_like_it_with_itself": 1, "bond_lengths_ang": {"H": [1.09, 1.09, 1.09], "C": [1.52]}, "height_over_the_clean_face's_outermost_heavy_atom_ang": 4.3, "doubt": "With a hole in every cell the work function is under 2 eV, so the species probably draws too many electrons. In one such test, putting the holes twice as far apart cut those by 30%, and the line by 0.11 eV.", "binding_energy_eV": {"r²SCAN": 285.05, "RPBE": 285.13, "PBEsol": 285.02}, "shifts": [{"from": "free butanal's C bonded to 3 H and C", "eV": {"r²SCAN": -0.82, "RPBE": -0.93, "PBEsol": -0.88}, "initial-state_part_in_r²SCAN_eV": 0.83, "final-state_part_in_r²SCAN_eV": -1.65}], "in_r²SCAN": {"bader_charge_without_and_with_the_hole_e": [0.03, -1.11], "species'_gain_of_bader_electrons_with_the_hole": 0.38, "correction_for_the_hole's_images_already_included_eV": -0.22}}, {"line": "W 4f7/2", "atom": "W6", "which_is": "surface W bonded to H and 10 W, and to 2 C of the species", "atoms_like_it_with_itself": 1, "bond_lengths_ang": {"H": [2.06], "W": "2.75 to 3.20", "species C": [2.36, 2.6]}, "height_over_the_clean_face's_outermost_heavy_atom_ang": 0.1, "binding_energy_eV": {"r²SCAN": 31.37, "RPBE": 31.38, "PBEsol": 31.39}, "shifts": [{"from": "the substrate's own line", "eV": {"r²SCAN": -0.02, "RPBE": -0.01, "PBEsol": 0.0}, "initial-state_part_in_r²SCAN_eV": 0.12, "final-state_part_in_r²SCAN_eV": -0.14}], "in_r²SCAN": {"bader_charge_without_and_with_the_hole_e": [0.22, -0.34], "correction_for_the_hole's_images_already_included_eV": 0.0}}, {"line": "W 4f7/2", "atom": "W7", "which_is": "surface W bonded to H and 10 W, and to C of the species", "atoms_like_it_with_itself": 1, "bond_lengths_ang": {"H": [2.08], "W": "2.64 to 3.36", "species C": [2.24]}, "height_over_the_clean_face's_outermost_heavy_atom_ang": 0.0, "binding_energy_eV": {"r²SCAN": 31.22, "RPBE": 31.22, "PBEsol": 31.23}, "shifts": [{"from": "the substrate's own line", "eV": {"r²SCAN": -0.17, "RPBE": -0.17, "PBEsol": -0.17}, "initial-state_part_in_r²SCAN_eV": -0.02, "final-state_part_in_r²SCAN_eV": -0.15}], "in_r²SCAN": {"bader_charge_without_and_with_the_hole_e": [0.14, -0.43], "correction_for_the_hole's_images_already_included_eV": 0.0}}, {"line": "W 4f7/2", "atom": "W8", "which_is": "surface W bonded to 10 W, and to O of the species", "atoms_like_it_with_itself": 2, "bond_lengths_ang": {"W": "2.71 to 3.20", "species O": [2.26]}, "height_over_the_clean_face's_outermost_heavy_atom_ang": 0.1, "binding_energy_eV": {"r²SCAN": 31.38, "RPBE": 31.38, "PBEsol": 31.4}, "shifts": [{"from": "the substrate's own line", "eV": {"r²SCAN": -0.01, "RPBE": -0.01, "PBEsol": 0.01}, "initial-state_part_in_r²SCAN_eV": 0.17, "final-state_part_in_r²SCAN_eV": -0.18}], "in_r²SCAN": {"bader_charge_without_and_with_the_hole_e": [0.2, -0.35], "range_of_the_like_atoms'_initial-state_shifts_from_this_one_eV": [0.0, 0.08], "correction_for_the_hole's_images_already_included_eV": 0.0}}], "agreement_of_the_functionals": {"shifts_whose_sign_they_agree_on": 6, "shifts_whose_sign_they_disagree_on": 0, "other_shifts_within_0.1_eV_of_zero_in_one_or_more": 2, "their_mean_span": "0.11 eV, or 11% of the shifts' mean size"}, "clean_face's_top_atoms'_binding_energies_in_r²SCAN_eV": ["W bonded to 10 W, 0.0 Å deep: 31.16", "W bonded to 14 W, 2.2 Å deep: 31.40"], "structure": {"about": "In Å, with z along the outward normal. The atoms with lines are numbered, and the rest of the species and the slab's nearest atoms follow.", "cell_ang": [[10.951, 0.0, 0.0], [-3.65, 10.325, 0.0], [0.0, 0.0, 22.0]], "atoms": ["O1 0.00 0.00 0.00", "C2 1.44 0.07 0.04", "C3 2.16 -0.86 0.99", "C4 3.13 -0.17 1.94", "C5 4.07 -1.15 2.62", "W6 2.66 -1.18 -1.54", "W7 1.86 1.44 -1.68", "W8 -0.96 1.33 -1.56", "H 4.74 -0.64 3.31", "H 4.68 -1.67 1.87", "H 3.51 -1.91 3.18", "H 2.54 0.39 2.68", "H 3.71 0.57 1.37", "H 1.42 -1.48 1.51", "H 2.78 -1.67 0.45", "H 1.67 1.15 0.37", "W -0.10 -1.29 -1.62", "W 2.71 2.68 -3.84", "W 0.87 3.96 -1.65", "W 0.87 0.07 -3.80", "W 4.56 1.38 -1.67", "W -3.66 1.34 -1.64", "W -1.85 0.07 -3.80", "W -1.85 3.92 -1.64", "W -0.04 2.65 -3.80", "W 1.77 -2.50 -3.80", "W 3.60 0.08 -3.81", "W 5.41 -1.20 -1.66", "W 3.60 -3.80 -1.65", "W 3.62 3.96 -1.66", "W -2.76 2.64 -3.80", "W -2.82 -1.24 -1.67", "W 0.86 -3.81 -1.66", "W 4.50 -2.50 -3.80"]}, "run_times": ["the ground state of a slab in VASP, in PBEsol and then RPBE and then r²SCAN (77 atoms): 4,571 s on 16 vCPUs (AMD EPYC).", "a core hole of a slab in VASP, in PBEsol and then RPBE and then r²SCAN, 8 runs (77 atoms): 3,312 to 11,618 s each on 16 vCPUs (AMD EPYC, Intel Xeon)."]}